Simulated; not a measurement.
{"material": "amorphous SiO₂/largely crystalline HfO₂ with an oxide layer of 50% Ge and 50% Zr", "family": "dipole layers between amorphous silica and largely crystalline hafnia", "design": {"dopant": "Ge", "codopant": "Zr", "share": 50}, "added_cations_1e14_per_cm2": {"Ge": 3.63, "Zr": 3.63}, "method": "Learned potentials made this structure. NEP89 quenched the two films, and PET-MAD relaxed them, and then, with every mass set to 25 u, melted the middle of the stack at 5000 K, held it at 3200 K for 4.5 ps, cooled it to 1400 K in 9 ps and then to 100 K, and relaxed it. r²SCAN at 500 eV (PAW, Γ point, dipole correction) then relaxed it for up to 12 steps, towards 0.12 eV/Å. Atoms tagged 0 stayed where the potentials put them, and those tagged 2 moved as one body. The undoped stacks' and crystalline oxides' values were calculated beforehand in the DFT code, with the same PAW files. A threshold shift is the vacuum step of a blank, which is the same stack with a layer of HfO₂, less this stack's.", "check_against_measurements": "This method missed its check: for six elements, differences between mean shifts were 0.32 V off, where 0.25 was allowed and predicting no change gives 0.44. That supports a large change's direction, and not its size. The other quantities are unchecked. No measured shift was compared for Ge. No measured shift was compared for Zr.", "limits": "There is no silicon channel, gate metal or fixed charge, and the layer was put at the interface by hand. The potentials have no explicit long-range electrostatics. PET-MAD's energies favour large dipoles more than r²SCAN's do, so it probably exaggerates differences between layers. The slab's free faces can set its gap. The melt's height is fixed by an assumed volume for each oxide, which the added thickness mostly repeats.", "note": "This is one small glass. Its step scatters from glass to glass by 0.6 to 1.2 V, depending on the layer, so only the mean of many is a prediction. A state's shares are as the DFT code divides it among the atoms, and another division would give other shares.", "zero_of_the_shifts": "The blank only adds HfO₂ to HfO₂, which should shift nothing, yet its vacuum step lies 0.26 ± 0.05 V from that of the stack with no layer, for an unknown cause. So the zero of these shifts is unsure by about that much, and those from the blank were mostly more negative than the measured ones. This layer's mean shift is negative from the blank and positive from the stack with no layer, so the calculation doesn't show which way it moves a threshold.", "threshold_shift_of_all_cells_V": {"mean": -0.046, "standard_error": 0.062, "cells": 127, "mean_from_the_stack_with_no_layer": 0.218}, "r2SCAN": {"vacuum_step_hafnia_less_silica_eV": -0.247, "slab_gap_eV": 3.533, "highest_filled_state_shares": {"O": 0.95, "Si": 0.0, "Hf": 0.05, "Ge": 0.0, "Zr": 0.0}, "lowest_empty_state_shares": {"O": 0.5, "Si": 0.02, "Hf": 0.03, "Ge": 0.16, "Zr": 0.29}, "threshold_shift_V": -1.607, "largest_force_left_eV_per_angstrom": 0.071, "dopants": {"Ge": {"effective_coordination_number": 3.92, "oxygen_bond_angstrom": 1.747, "share_of_its_oxygens_on_Si": 0.14, "share_of_its_oxygens_on_Hf": 0.5}, "Zr": {"effective_coordination_number": 4.95, "oxygen_bond_angstrom": 2.065, "share_of_its_oxygens_on_Si": 0.25, "share_of_its_oxygens_on_Hf": 0.5}}, "Si_O_Si_bridges": 45, "oxygens_on_one_Si": 6, "O_O_bonds": 0}, "structure_from_the_learned_potentials": {"cell_angstrom": [10.5, 10.5, 29.0], "elements": "O O O O O O O O O O Si O O Si O Si O Si Si Si O O Si O Si Si O O O O O O O O O Si Si Si Si O O O O Si Si Si Si O O O O O O Si O Si Si Si O Si Si O O O Si O O O O O O O Hf O O Hf O O O Hf Hf O Hf O Hf Hf Hf Hf O Hf O O Hf O O O Hf Hf Hf O O O O O O O O O O O O Hf Hf O Hf Hf O O O Hf O O Hf O O O O O Hf O O O O O O Hf O O Hf O O O O Hf O Ge O O Ge O O Zr O Zr O O O O O Ge Zr Ge O O O O O Zr", "tags": "000000101001100110010111001110000001011111110011010100101011101010111111111211222211112211212122112222211112221211221211111121212122122122112222111111111111111111111111", "positions_angstrom": [[5.554, 1.892, 6.126], [6.562, 4.452, 5.618], [10.26, 9.547, 7.563], [0.335, 1.472, 8.682], [4.855, 10.169, 7.49], [3.696, 0.195, 5.15], [8.186, 6.129, 11.82], [0.95, 10.071, 5.237], [1.263, 1.271, 14.414], [6.982, 8.707, 7.591], [5.445, 3.518, 6.42], [2.658, 7.048, 13.203], [4.41, 0.348, 11.372], [2.313, 3.588, 6.054], [0.058, 5.784, 7.829], [4.175, 6.352, 9.286], [1.397, 4.213, 12.555], [0.138, 5.9, 6.214], [1.889, 1.726, 8.286], [3.941, 6.934, 12.201], [4.656, 7.613, 8.396], [2.751, 5.71, 8.633], [1.323, 7.793, 13.731], [7.95, 4.202, 9.871], [2.177, 0.62, 5.61], [10.296, 10.442, 8.892], [7.979, 7.679, 13.888], [4.941, 6.036, 15.499], [9.539, 3.986, 11.772], [8.821, 9.131, 5.533], [3.919, 3.954, 5.962], [5.776, 3.847, 8.01], [0.394, 7.495, 5.865], [2.238, 0.575, 7.218], [6.264, 9.827, 5.35], [5.45, 9.615, 11.472], [7.304, 8.705, 5.978], [3.446, 1.593, 11.046], [1.166, 5.396, 9.055], [10.472, 7.124, 13.086], [8.924, 0.083, 9.825], [6.739, 3.879, 12.12], [3.498, 6.855, 10.664], [0.511, 4.51, 11.242], [7.601, 5.665, 6.06], [6.919, 4.729, 8.814], [9.746, 9.907, 11.089], [4.854, 8.287, 12.265], [7.612, 5.646, 7.683], [5.625, 5.579, 9.607], [9.173, 5.46, 5.614], [10.214, 0.354, 12.331], [2.057, 3.175, 7.601], [10.387, 9.056, 6.021], [0.572, 9.633, 10.126], [5.102, 0.3, 6.006], [5.098, 3.954, 12.306], [5.566, 8.991, 8.356], [1.028, 3.882, 9.797], [1.209, 0.425, 13.002], [8.062, 4.555, 11.458], [7.103, 7.134, 5.523], [4.711, 5.52, 12.468], [1.957, 2.213, 5.188], [8.926, 7.336, 12.601], [1.336, 4.87, 5.704], [5.856, 9.317, 9.923], [8.95, 8.635, 11.649], [4.246, 3.027, 11.251], [0.581, 6.026, 10.51], [2.912, 1.569, 9.528], [6.648, 10.1, 12.442], [5.071, 3.227, 18.699], [4.518, 4.334, 20.159], [8.696, 6.846, 19.872], [1.383, 7.232, 22.318], [6.169, 8.627, 15.415], [6.81, 4.184, 18.556], [8.383, 5.866, 23.794], [10.133, 4.567, 23.422], [4.886, 1.983, 22.321], [4.886, 5.864, 23.79], [10.426, 5.784, 19.709], [8.392, 1.678, 20.184], [1.113, 2.894, 18.593], [4.919, 8.238, 18.46], [6.631, 9.816, 23.42], [6.636, 4.57, 23.421], [10.354, 4.996, 15.316], [6.592, 0.279, 19.753], [6.632, 8.343, 22.028], [9.856, 4.036, 18.744], [1.382, 1.981, 22.322], [1.436, 7.042, 20.163], [1.382, 8.672, 23.843], [8.381, 0.614, 23.797], [6.805, 6.702, 15.676], [10.069, 0.066, 19.773], [10.131, 9.818, 23.421], [3.134, 3.093, 22.036], [10.133, 3.093, 22.034], [8.38, 8.673, 23.84], [4.887, 3.423, 23.847], [4.282, 0.792, 15.126], [10.008, 9.029, 18.246], [1.624, 4.492, 19.653], [1.184, 10.146, 16.555], [4.88, 0.614, 23.793], [10.133, 8.343, 22.031], [3.133, 8.344, 22.031], [3.097, 1.906, 18.237], [8.383, 7.231, 22.315], [3.28, 5.781, 19.676], [6.516, 1.627, 18.278], [4.882, 7.232, 22.316], [3.134, 4.567, 23.423], [1.324, 1.688, 20.174], [1.384, 5.862, 23.791], [6.946, 1.826, 14.603], [8.198, 8.109, 18.427], [0.516, 6.579, 17.783], [8.597, 2.514, 16.586], [1.535, 8.559, 17.987], [3.15, 7.289, 18.061], [8.384, 3.424, 23.847], [8.32, 9.597, 20.011], [10.13, 5.814, 21.835], [4.808, 9.705, 19.931], [8.383, 1.981, 22.322], [4.868, 1.712, 20.194], [1.382, 3.421, 23.85], [3.126, 0.565, 21.836], [7.435, 4.756, 15.033], [3.133, 5.816, 21.836], [10.129, 0.565, 21.837], [3.218, 0.438, 19.747], [4.883, 8.672, 23.844], [6.63, 0.566, 21.836], [8.179, 2.85, 18.526], [4.789, 7.132, 20.098], [1.38, 0.613, 23.795], [6.635, 5.815, 21.833], [6.636, 3.094, 22.033], [3.132, 9.819, 23.421], [1.068, 7.587, 15.36], [8.113, 3.191, 15.032], [8.928, 10.251, 15.23], [2.639, 4.417, 15.181], [10.368, 6.496, 16.152], [9.632, 2.586, 14.374], [4.69, 3.261, 13.706], [1.029, 3.618, 14.438], [3.404, 9.84, 17.773], [7.302, 9.639, 14.269], [1.273, 2.486, 16.531], [6.639, 9.404, 18.219], [4.965, 3.185, 16.355], [6.453, 7.022, 17.641], [2.185, 1.291, 12.045], [4.02, 4.756, 16.133], [2.766, 0.856, 16.459], [5.268, 2.194, 14.916], [1.518, 9.72, 19.633], [1.551, 9.37, 13.378], [10.094, 1.343, 18.186], [3.7, 4.69, 17.843], [8.756, 7.113, 16.512], [10.123, 1.059, 16.022]]}, "structure_after_r2SCAN": {"cell_angstrom": [10.5, 10.5, 29.0], "elements": "O O O O O O O O O O Si O O Si O Si O Si Si Si O O Si O Si Si O O O O O O O O O Si Si Si Si O O O O Si Si Si Si O O O O O O Si O Si Si Si O Si Si O O O Si O O O O O O O Hf O O Hf O O O Hf Hf O Hf O Hf Hf Hf Hf O Hf O O Hf O O O Hf Hf Hf O O O O O O O O O O O O Hf Hf O Hf Hf O O O Hf O O Hf O O O O O Hf O O O O O O Hf O O Hf O O O O Hf O Ge O O Ge O O Zr O Zr O O O O O Ge Zr Ge O O O O O Zr", "tags": "000000101001100110010111001110000001011111110011010100101011101010111111111211222211112211212122112222211112221211221211111121212122122122112222111111111111111111111111", "positions_angstrom": [[5.554, 1.892, 6.126], [6.562, 4.452, 5.618], [10.26, 9.547, 7.563], [0.335, 1.472, 8.682], [4.855, 10.169, 7.49], [3.696, 0.195, 5.15], [8.278, 6.2, 11.828], [0.95, 10.071, 5.237], [1.426, 1.327, 14.374], [6.982, 8.707, 7.591], [5.445, 3.518, 6.42], [2.757, 7.122, 13.192], [4.53, 0.449, 11.341], [2.313, 3.588, 6.054], [0.058, 5.784, 7.829], [4.18, 6.354, 9.285], [1.483, 4.276, 12.543], [0.138, 5.9, 6.214], [1.889, 1.726, 8.286], [4.016, 6.995, 12.181], [4.656, 7.613, 8.396], [2.759, 5.718, 8.631], [1.426, 7.88, 13.689], [7.989, 4.268, 9.864], [2.177, 0.62, 5.61], [10.296, 10.442, 8.892], [8.117, 7.782, 13.904], [5.205, 6.169, 15.468], [9.593, 4.035, 11.766], [8.821, 9.131, 5.533], [3.919, 3.954, 5.962], [5.776, 3.847, 8.01], [0.394, 7.495, 5.865], [2.238, 0.575, 7.218], [6.264, 9.827, 5.35], [5.53, 9.682, 11.462], [7.304, 8.705, 5.978], [3.531, 1.663, 11.002], [1.176, 5.408, 9.053], [10.58, 7.172, 13.071], [8.948, 0.108, 9.839], [6.802, 3.965, 12.098], [3.526, 6.88, 10.66], [0.57, 4.547, 11.248], [7.601, 5.665, 6.06], [6.919, 4.729, 8.814], [9.808, 9.977, 11.099], [4.912, 8.356, 12.228], [7.612, 5.646, 7.683], [5.632, 5.58, 9.603], [9.173, 5.46, 5.614], [10.296, 0.46, 12.3], [2.057, 3.175, 7.601], [10.387, 9.056, 6.021], [0.607, 9.665, 10.113], [5.102, 0.3, 6.006], [5.163, 4.024, 12.261], [5.566, 8.991, 8.356], [1.054, 3.899, 9.799], [1.303, 0.51, 12.962], [8.131, 4.63, 11.449], [7.103, 7.134, 5.523], [4.786, 5.586, 12.456], [1.957, 2.213, 5.188], [9.031, 7.4, 12.614], [1.336, 4.87, 5.704], [5.889, 9.339, 9.908], [9.042, 8.703, 11.672], [4.304, 3.116, 11.187], [0.617, 6.056, 10.498], [2.951, 1.595, 9.497], [6.743, 10.14, 12.429], [5.357, 3.37, 18.667], [4.824, 4.473, 20.124], [9.006, 6.985, 19.874], [1.694, 7.364, 22.3], [6.403, 8.78, 15.46], [7.096, 4.317, 18.496], [8.694, 5.998, 23.775], [10.444, 4.699, 23.404], [5.196, 2.115, 22.303], [5.196, 5.996, 23.772], [10.722, 5.895, 19.709], [8.705, 1.811, 20.157], [1.407, 3.025, 18.56], [5.198, 8.382, 18.447], [6.942, 9.948, 23.402], [6.947, 4.702, 23.402], [10.598, 5.084, 15.37], [6.884, 0.415, 19.742], [6.943, 8.475, 22.01], [10.144, 4.166, 18.721], [1.693, 2.113, 22.304], [1.73, 7.167, 20.138], [1.693, 8.804, 23.825], [8.692, 0.746, 23.779], [7.06, 6.841, 15.691], [10.354, 0.207, 19.761], [10.442, 9.95, 23.403], [3.445, 3.225, 22.018], [10.444, 3.225, 22.016], [8.691, 8.805, 23.822], [5.198, 3.555, 23.829], [4.576, 0.888, 15.126], [10.283, 9.17, 18.224], [1.916, 4.616, 19.624], [1.461, 10.264, 16.55], [5.191, 0.746, 23.774], [10.444, 8.475, 22.012], [3.444, 8.476, 22.012], [3.374, 2.035, 18.205], [8.694, 7.363, 22.297], [3.573, 5.913, 19.658], [6.805, 1.76, 18.263], [5.193, 7.364, 22.298], [3.445, 4.699, 23.405], [1.618, 1.834, 20.147], [1.695, 5.994, 23.773], [7.178, 1.979, 14.544], [8.483, 8.24, 18.443], [0.794, 6.711, 17.777], [8.841, 2.606, 16.558], [1.804, 8.686, 18.0], [3.432, 7.425, 18.041], [8.695, 3.556, 23.829], [8.616, 9.729, 20.005], [10.441, 5.946, 21.817], [5.098, 9.847, 19.918], [8.694, 2.113, 22.304], [5.157, 1.853, 20.167], [1.693, 3.553, 23.832], [3.436, 0.697, 21.818], [7.697, 4.887, 15.01], [3.444, 5.948, 21.818], [10.44, 0.697, 21.819], [3.514, 0.581, 19.739], [5.194, 8.804, 23.826], [6.941, 0.698, 21.818], [8.467, 2.986, 18.5], [5.076, 7.268, 20.071], [1.691, 0.745, 23.777], [6.946, 5.948, 21.815], [6.947, 3.226, 22.015], [3.442, 9.951, 23.403], [1.219, 7.726, 15.316], [8.367, 3.319, 15.017], [9.151, 10.362, 15.188], [2.867, 4.623, 15.145], [10.609, 6.609, 16.165], [9.875, 2.709, 14.356], [4.778, 3.278, 13.64], [1.267, 3.719, 14.471], [3.688, 9.975, 17.767], [7.467, 9.799, 14.277], [1.554, 2.588, 16.47], [6.934, 9.542, 18.219], [5.212, 3.339, 16.292], [6.724, 7.158, 17.642], [2.275, 1.363, 11.996], [4.254, 4.912, 16.103], [3.053, 0.949, 16.454], [5.5, 2.327, 14.872], [1.804, 9.862, 19.624], [1.63, 9.44, 13.273], [10.389, 1.475, 18.156], [3.956, 4.819, 17.814], [9.008, 7.232, 16.521], [10.367, 1.144, 16.007]]}, "run_times": ["melt and quench of 2 cells with the learned potential PET-MAD, 64 runs (168 atoms): 2,109 to 6,136 s each on 4 vCPUs (AMD EPYC, Intel Xeon).", "r²SCAN relaxation, 128 runs (168 atoms): 109 to 1,569 s each on 16 vCPUs (AMD EPYC, Intel Xeon).", "HSE06 single point, 4 runs (168 atoms): 424 to 1,477 s each on 16 vCPUs (AMD EPYC, Intel Xeon)."]}